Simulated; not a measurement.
{"formula": "Cs", "space_group": "Im-3m", "property": "relaxed structure and ground state", "method": {"name": "HSEsol", "program": "dft", "in_general": "The crystal is relaxed with density functional theory in a plane-wave PAW code, using HSEsol, a hybrid of PBEsol with a quarter of exact exchange at short range, with spin. DFT starts from a learned potential's guess (PET-MAD or PET-OMat) where that lies near the starting structure, and from the starting structure too where the guess goes far. A few collinear magnetic orders are tried wherever a moment survives, and the relaxation keeps the starting symmetry unless such an order lowers it. All this is at 0 K, for perfectly ordered crystals, without zero-point energy, spin–orbit coupling, a Hubbard U or long-range dispersion forces. Here r²SCAN relaxes each crystal first and searches its magnetic orders. HSEsol then relaxes it again on a coarser k-mesh, and its energy is corrected to the usual mesh by the change that r²SCAN shows between the two. In HSE06, where we tested it, that leaves an error of about 2 meV per atom in an insulator, and up to 20 in a metal. Where both functionals give a crystal no moments and a gap of over 0.15 eV, and r²SCAN shows that the coarser mesh displaces its structure, that is corrected in the same way.", "caveats": ["HSEsol keeps HSE06's screening length, which HSE06's authors chose partly by its agreement with 13 solids' measured band gaps."]}, "notes": ["HSEsol began from r²SCAN's result, and ran on a coarser k-mesh. Its energy is corrected to the usual mesh by the change that r²SCAN shows between the two, which in a metal leaves it uncertain by 5 to 20 meV per atom."], "structure": {"cell": {"a": 6.127}, "sites": [["Cs", "2a", 0, 0, 0]], "relaxed_in": "HSEsol", "starting_structure": "a measured one from the Crystallography Open Database", "before_relaxation": {"space_group": "Im-3m", "cell": {"a": 6.067}, "sites": [["Cs", "2a", 0, 0, 0]]}}, "values": {"volume_Å3_per_atom": 114.98, "density_g_per_cm3": 1.92, "formation_energy_eV_per_atom": 0.0, "band_gap_eV": 0.0, "magnetic_order": "none"}, "measured": ["Measured at 78 K: a = 6.067 Å (Barrett, Acta Crystallographica, 1956; COD 9011011). The relaxed volume is 3.0% larger."], "notes_on_the_results": {"notes": ["Relaxed Cs: space group Im-3m, 1 atom in the primitive cell, 114.98 Å³ per atom, 1.92 g/cm³", "Neighbours: Cs has 8 Cs at 5.31 Å [cube].", "Formation energy: 0.000 eV per atom, from bcc Cs (space group Im-3m).", "Magnetism: no moments.", "r²SCAN had relaxed the crystal to 123.58 Å³ per atom.", "Band gap (HSEsol): none, so it is a metal."]}, "run_times": {"this_calculation": ["r²SCAN single point, 3 runs (1 atom): from 4 s (5×5×5 k-mesh, spin-polarised) to 7 s (7×7×7 k-mesh) on 4 vCPUs, summing to 16 s.", "r²SCAN relaxation, 3 runs (1 atom): from 6 s (12×12×12 k-mesh, 2 steps) to 23 s (10×10×10 k-mesh, spin-polarised, 6 steps) on 4 vCPUs (AMD EPYC), summing to 51 s.", "HSEsol relaxation (1 atom, 7×7×7 k-mesh, 5 steps): 69 s on 16 vCPUs (AMD EPYC).", "Together these used 23 vCPU-minutes."]}}